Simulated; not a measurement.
{"formula": "NaUGeO5", "space_group": "C2/c", "property": "refractive index and optical absorption", "method": {"name": "r²SCAN+U by independent particles, moved to HSE06's gap, without excitons, local fields, phonons or spin–orbit coupling", "program": "dft", "known_error": "We have no test on magnets, and in our tests on 54 other crystals with direct gaps over 1.2 eV, it missed the refractive index measured below the gap by 3% on average."}, "notes": ["In a magnet one shift for all transitions is crude, and those within an ion's own shell, which colour many such crystals, are missing. With uranium, spin–orbit coupling could lower the edge by anything from almost nothing to about 1.2 eV, and no value from this spectrum is corrected for that. If p, d or f levels of uranium form a band edge, spin–orbit coupling mixes them, which can brighten a weak or forbidden transition, though not one that parity forbids, and can shrink the spread between polarisations. r²SCAN+U misplaces the f levels of uranium, so the transitions from or to them are unreliable.", "Spin–orbit coupling, which is left out, splits a partly filled f shell, and may change the gap and this spectrum markedly.", "The onsets share the error of HSE06's gap. We have no test on such magnets, and in our tests on four magnetic dioxides of actinides HSE06 missed the measured gap by 0.3 eV on average.", "Coordinates of k are in the reciprocal axes of the conventional cell.", "The remaining notes are on the crystal's structure and ground state.", "The ground state's moments on uranium are the spins alone, without the orbital moments that spin–orbit coupling brings. The real moments on uranium, and their order, may be quite different, or they may vanish.", "In our tests on UO₂, CeO₂ and CeF₃, the gap in r²SCAN+U was about 1 to 3 eV too narrow (against the measured gaps in Chen and Kaltsoyannis, J. Phys. Chem. C 126, 11426, 2022; Lukens et al., Chemical Science, 2023; and Itoh et al., Journal of Luminescence, 2009).", "With spin–orbit coupling a gap in r²SCAN+U is usually too narrow, so it needn't be nearer the real one than the gap without.", "r²SCAN+U can choose the wrong magnetic order, or give one to a crystal that really has none."], "values": {"refractive_index_at_long_wavelengths": 1.84, "electronic_permittivity": 3.37, "refractive_index_at_589_nm": 1.87, "refractive_index_at_589_nm_by_polarisation": {"at 13° from a": 1.84, "along b": 1.85, "at 11° from c": 1.91}, "birefringence_at_long_wavelengths": 0.066, "birefringence_at_589_nm": 0.073, "abbe_number": 35, "onset_of_direct_absorption_at_1_per_μm_eV": 5.23, "onset_above_band_gap_eV": 1.31, "onset_of_direct_absorption_at_10_per_μm_eV": 5.48, "direct_absorption_at_589_nm_per_μm": 0, "efficiency_of_an_ideal_solar_cell_0.5_μm_thick_by_direct_absorption_percent": 0.0}, "structure": {"cell": {"a": 7.099, "b": 9.297, "c": 7.845, "beta": 114.08}, "sites": [["Na", "4e", 0, 0.334, 0.25], ["U", "4a", 0, 0, 0], ["Ge", "4e", 0, 0.68, 0.25], ["O", "4e", 0, 0.0819, 0.25], ["O", "8f", 0.107, 0.2101, 0.6303], ["O", "8f", 0.1814, 0.4365, 0.9086]], "relaxed_in": "r²SCAN+U (U = 1 eV on uranium)", "starting_structure": "a calculated one from the Alexandria database"}, "ground_state": {"method": "r²SCAN+U", "program": "dft", "energy_above_hull_meV_per_atom": 0, "magnetic_order": "antiferromagnetic"}, "notes_on_the_results": {"notes": ["Every transition is moved up by 1.33 eV, which makes the least direct gap 3.92 eV, as in HSE06. That is also its band gap, to within 0.02 eV.", "The transition across r²SCAN+U's least direct gap, at the zone-boundary point k = (0, 1, 0), is forbidden or nearly so: its Kane energy 2|p|²/m is under 0.01 eV. No transition at that point up to 3.0 eV higher has a mean Kane energy of 1 eV.", "Direct absorption that is under 1 per μm, but can still matter in a thick piece, begins at the least direct gap of 3.92 eV.", "Some polarisation reaches 1 per μm at 5.19 eV, and at 5.31 eV all of them do, a spread of 0.11 eV. The first polarisation lies at 7° from c and the last at 42° from a, 79° apart.", "Up to 11 eV, the mean ε₂, smoothed by 0.1 eV, has peaks of 3.5 at 8.2 eV and 3.2 at 9.3 eV."]}, "run_times": {"this_property": ["HSE06 single point with band energies, 2 runs (16 atoms, 30 k-points, spin-polarised): 4.1 min (bands at 4 k-points) and 4.5 min (bands at 6 k-points) on 16 vCPUs (Intel Xeon).", "PBEsol+U single point, 2 runs (16 atoms, 12 k-points, spin-polarised): 12 to 19 s each on 4 vCPUs (Intel Xeon).", "PBEsol+U search for the lowest filling of the orbitals (16 atoms, 12 k-points, spin-polarised, light settings): 57 s on 4 vCPUs (Intel Xeon).", "r²SCAN+U single point with independent-particle optics, 2 runs (16 atoms, 160 k-points, spin-polarised): 58 s (1 k-point for the optics, 50 empty bands) and 22 min (75 empty bands, k·p interpolation between the k-points) on 16 vCPUs.", "Together these used 8.5 vCPU-hours."]}}